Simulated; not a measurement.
{"formula": "CsVO(PO4)", "space_group": "P2_12_12_1", "property": "band gap and magnetic moments under pressure", "method": {"name": "r²SCAN+U (U = 1 eV on V), from cells of slightly less and more volume with the shape and atoms relaxed, at 0 K", "program": "dft", "known_error": "In our tests of r²SCAN on nine mostly stiff crystals without moments, the gap's dE/d ln V was on average 1.0 eV from the measured one and its dE/dP 7 meV per GPa, though a soft crystal's error per GPa can be many times that, and those tests say nothing of a magnet's slopes."}, "notes": ["The remaining notes are on the crystal's structure and ground state.", "r²SCAN+U can choose the wrong magnetic order, or give one to a crystal that really has none.", "A U can give moments to a compound with one d electron that really has none, as it does the metal SrVO₃, and VO₂, whose ions really pair."], "caution": "Some of these results are doubtful; see the notes after them.", "values": {"gap_slope_with_pressure_meV_per_GPa": 10.2, "gap_slope_with_log_volume_eV": -0.28, "least_direct_gap_slope_with_log_volume_eV": -0.25, "log_moment_slope_with_log_volume": 0.06, "hydrostatic_bulk_modulus_GPa": 27.7}, "structure": {"cell": {"a": 7.391, "b": 7.702, "c": 9.758}, "sites": [["Cs", "4a", 0.1311, 0.1357, 0.336], ["V", "4a", 0.1113, 0.5691, 0.5399], ["P", "4a", 0.1579, 0.3647, 0.8446], ["O", "4a", 0.0129, 0.7529, 0.6586], ["O", "4a", 0.0507, 0.9588, 0.0257], ["O", "4a", 0.1557, 0.5062, 0.9587], ["O", "4a", 0.1739, 0.7409, 0.3934], ["O", "4a", 0.1922, 0.4442, 0.7041]], "relaxed_in": "r²SCAN+U (U = 1 eV on V)", "starting_structure": "a measured one from the Crystallography Open Database"}, "ground_state": {"method": "r²SCAN+U", "program": "dft", "energy_above_hull_meV_per_atom": 0, "band_gap_eV": 2.69, "magnetic_order": "ferromagnetic", "kind_of_order_is_decided_in_this_method": false}, "notes_on_the_results": {"notes": ["With 2% less and more volume (steps of 0.02 in ln V), and the shape and atoms relaxed, in the same magnetic order, the pressure changes by +0.58 and −0.53 GPa, which is a bulk modulus of 27.7 GPa. Each 1% of volume changes a by 0.51%, b by 0.24% and c by 0.25%.", "The r²SCAN+U gap changes by +5 meV when squeezed and by −6 meV when stretched, so dE/d ln V is −0.28 eV and dE/dP is 10.2 meV per GPa.", "The least direct gap changes by +5 meV when squeezed and by −5 meV when stretched, so its dE/d ln V is −0.25 eV and its dE/dP is 9.2 meV per GPa.", "The integral of the spin density's size, which is 0.17 μB per atom, changes by −0.12% when squeezed and by +0.12% when stretched, so d ln m/d ln V is 0.06. The net moment doesn't change.", "A slope of under 1 eV in the volume is within the method's error, so even its sign is unsure.", "The remaining notes are on the crystal's structure and ground state.", "The magnetic order is undecided, since the lowest states are too close to rank with confidence.", "The gap depends on the order: in r²SCAN+U and on the same k-points, another state, with opposed spins and no net moment, has a gap that is 0.07 eV wider."]}, "run_times": {"this_property": ["r²SCAN+U relaxation in a fixed cell, 8 runs (32 atoms, 72 k-points, spin-polarised): from 76 s (3 steps) to 2.6 min (6 steps) on 16 vCPUs (AMD EPYC), summing to 15 min.", "r²SCAN+U single point with band energies, 3 runs (32 atoms, 72 k-points, bands at 35 k-points, spin-polarised): 53 to 61 s each on 16 vCPUs (AMD EPYC), summing to 2.8 min.", "Together these used 4.7 vCPU-hours."]}}